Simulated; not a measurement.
{"formula": "AlTaO4", "space_group": "Pbcn", "property": "point defect", "of": {"defect": "N on O's site", "site": ["O", "8d", 0.2261, 0.1873, 0.081]}, "method": {"name": "HSE06 supercell at one k-point, with the atoms held where r²SCAN left them after a search in PBEsol, and corrected for its size", "program": "VASP 6.6.1, with our DFT code for the band gap and the permittivities, and pydefect 0.10.1 for the correction", "known_error": "Only two deep acceptors' levels were checked, which were 0.06 and 0.13 eV deeper than measured."}, "notes": ["Only the nearest neighbours are listed, so longer bonds may be left out.", "In such a compound of Ta, HSE06's gap may be too wide as well as too narrow, and the levels' depths err with it.", "The remaining notes are on the crystal's structure and ground state.", "In a wide-gap oxide of Ti, V, Nb, Ta, Mo or W, the gap in r²SCAN is typically 0 to 15% below the measured edge of absorption, by our tests."], "caution": "Some of these results are doubtful; see the notes after them.", "values": {"host_band_gap_eV": 4.96, "stable_charges": null, "transition_levels": [{"charges": "+3/+2", "above_valence_band_eV": 0.97, "below_conduction_band_eV": 3.98}, {"charges": "+2/0", "above_valence_band_eV": null, "below_conduction_band_eV": null}, {"charges": "0/-1", "above_valence_band_eV": 2.13, "below_conduction_band_eV": 2.83}]}, "structure": {"cell": {"a": 4.473, "b": 11.286, "c": 4.759}, "sites": [["Al", "4c", 0, 0.0651, 0.25], ["Ta", "4c", 0, 0.3319, 0.25], ["O", "8d", 0.2261, 0.1873, 0.081], ["O", "8d", 0.2329, 0.0573, 0.5771]], "relaxed_in": "r²SCAN", "starting_structure": "a measured one from the Crystallography Open Database"}, "ground_state": {"method": "r²SCAN", "program": "our DFT code", "energy_above_hull_meV_per_atom": 0, "magnetic_order": "none"}, "notes_on_the_results": {"notes": ["Charges from +3 to −1 were calculated, in a supercell of 96 atoms whose images lie 9.5 Å apart. There, at one mean-value k-point, away from Γ, VASP relaxed 14 defect structures with PBEsol, and then, with r²SCAN, the best at each charge that the defect held. A relaxation stops, often at its first step in the second functional, once it is predicted to gain under 4 meV more in the first or 8 meV in the second, and that gain is counted. One that runs out of steps may have up to 50 meV left. The size correction (after Kumagai and Oba) uses a static permittivity of 17 to 46 by axis. Of two sites it is on the one that is lowest at a charge of −1, by 0.20 eV in PBEsol. Its other charges were started only there, and on another site its levels may differ.", "VASP then ran HSE06 on five of the defect's structures and on the perfect cell, with the atoms held. Those are the states that were stable in r²SCAN or might become so, and the hybrid hasn't tested any other charge. The valence-band top is the perfect cell's highest level, moved by r²SCAN's step from its k-point to the true top, and the gap of 5.0 eV is HSE06's by our DFT code. These values leave out spin–orbit coupling, which narrows the ground state's gap by 0.02 eV.", "The study in r²SCAN has these doubts. The closed shell at a charge of +1 came out unstable beside a stable open one, from whose structure it wasn't started. So a lower form or spin of it may have been missed, and its energy and levels aren't settled. The hybrid ran only on its structures, so a level beside a charge of +1 isn't settled here either.", "As the Fermi level rises through the gap, the defect's charge seems to go from +3 to +2, then 0, then −1. (+3/+2) lies 0.97 eV above the valence-band top and 3.98 eV below the conduction-band bottom. (+2/0) isn't settled, and came out 1.49 eV above the valence-band top and 3.46 eV below the conduction-band bottom. It takes more than one electron at once (negative U), and there the charge +1 lies 0.16 eV higher. (0/−1) lies 2.13 eV above the valence-band top and 2.83 eV below the conduction-band bottom.", "Counting from the valence-band top, the study from r²SCAN's energies, in the same gap, has (+3/+2) at 1.03 eV; (+2/0) at 1.42 eV; (0/−1) at 2.19 eV. Not all of that study's levels are settled.", "At a charge of −1, it has 1 Al at 1.91 Å and 2 Ta at 1.91 to 1.99 Å, where O had 1 Al at 1.89 Å and 2 Ta at 2.01 to 2.08 Å. At a charge of 0, with one unpaired electron and 74% of the atoms' spin on one N, it has 1 Al at 1.94 Å and 2 Ta at 2.05 to 2.10 Å, where O had 1 Al at 1.89 Å and 2 Ta at 2.01 to 2.08 Å. At a charge of +2, with one unpaired electron and 64% of the atoms' spin on one N, it has 1 O at 1.37 Å and 1 Ta at 2.20 Å, where O had 1 Al at 1.89 Å and 2 Ta at 2.01 to 2.08 Å (of which 1 Al is now 2.29 Å away and 1 Ta is now 2.54 Å away), and lies 0.8 Å off the site, and one O atom has moved 0.8 Å towards the defect's site. At a charge of +3, it has 1 O at 1.26 Å, where O had 1 Al at 1.89 Å and 2 Ta at 2.01 to 2.08 Å (of which 1 Al is now 2.25 Å away and 2 Ta are now 2.24 to 2.82 Å away), and lies 0.9 Å off the site, and one O atom has moved 0.9 Å towards the defect's site.", "At a charge of +3, HSE06 leaves a force of 1.6 eV/Å, net of any in the perfect cell, on an atom, so that state might gain up to some tenths of an eV by relaxing."]}, "run_times": {"this_property": ["Our DFT code, r²SCAN single point (24 atoms, 40 k-points): 12 s on 4 vCPUs (Intel Xeon Platinum 8259CL).", "Our DFT code, HSE06 single point with band energies (24 atoms, 30 k-points, bands at 3 k-points): 61 s on 16 vCPUs (AMD EPYC).", "Our DFT code, r²SCAN single point with band energies (24 atoms, 108 k-points, bands at 4 k-points): 14 s on 4 vCPUs (AMD EPYC).", "Our DFT code, r²SCAN DFPT Γ-point phonons, permittivity and Born charges with their ground state (24 atoms, 40 k-points, further k-points of its own for the field's response): 39 s on 16 vCPUs (AMD EPYC).", "pydefect, finite-size charge corrections, 19 runs: 2 to 4 s each on 4 vCPUs, summing to 54 s.", "Its runs, timed or not, include those on the perfect crystal, and the semilocal search for the defect's structures."]}}